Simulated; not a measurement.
{"formula": "In2Al", "space_group": "C2/c", "property": "electric field gradients and quadrupole couplings", "method": {"name": "r²SCAN", "program": "dft", "known_error": "In our tests on 74 crystals, 83 quadrupole couplings of various elements lay typically 10% from the measured ones, and within 25% four times in five, though small ones can be far off."}, "notes": ["The gradients are for atoms at rest. Vzz is the tensor's principal value of largest size. A coupling is the size of eQVzz/h, for the isotope's tabulated quadrupole moment Q (Stone, IAEA, INDC(NDS)-0833, 2021).", "Spin–orbit coupling is left out, which can move the gradients at and beside In. In our tests it moved some heavy elements' by next to nothing, and Bi's in Bi₂Se₃ by over half."], "caution": "Some of these results are doubtful; see the notes after them.", "structure": {"cell": {"a": 8.993, "b": 7.072, "c": 5.562, "beta": 127.61}, "sites": [["In", "8f", 0.1552, 0.1542, 0.1562], ["Al", "4e", 0, 0.5005, 0.25]], "relaxed_in": "r²SCAN", "starting_structure": "a calculated one from the Alexandria database"}, "values": {"sites": {"In": {"Vzz_1e21_V_per_m2": -3.45, "asymmetry": 0.21, "isotope": "115In", "quadrupole_coupling_size_MHz": 64.4, "highest_NQR_line_MHz": 10.7}, "Al": {"Vzz_1e21_V_per_m2": -0.77, "asymmetry": 0.08, "Vzz_axis": "along c (towards a neighbouring Al)", "isotope": "27Al", "quadrupole_coupling_size_MHz": 2.72, "highest_NQR_line_MHz": 0.815}}}, "ground_state": {"method": "r²SCAN", "program": "dft", "energy_above_hull_meV_per_atom": 86, "magnetic_order": "none"}, "notes_on_the_results": {"notes": ["At Al, a coarser mesh of k-points changes the gradient by 7%.", "By Löwdin's projections, Al's p orbital along the axis of Vzz holds 0.68 electrons, and the two across it 0.68 each on average. These counts move charge from anions to cations, so they compare only between sites with like neighbours, and to about 0.03 electron. In our tests an imbalance of under 0.2 electron followed the gradient poorly.", "At In, a coarser mesh of k-points may change the gradient by up to a quarter, or by 0.04 × 10²¹ V/m² where it is small.", "The remaining notes are on the crystal's structure and ground state.", "The crystal's structure is within 0.1 Å of space group I4/mcm."]}, "run_times": {"this_property": ["r²SCAN single point with electric field gradients, 2 runs (6 atoms): 10 s (1,372 k-points) and 19 s (2,940 k-points) on 16 vCPUs (Intel Xeon).", "r²SCAN single point (6 atoms, 648 k-points): 31 s on 4 vCPUs (Intel Xeon).", "Together these used 9.8 vCPU-minutes."]}}